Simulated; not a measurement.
{"formula": "Y3Mg3Co", "space_group": "Fd-3m", "property": "optical response and colour of a metal", "method": {"name": "r²SCAN", "program": "dft", "known_error": "In our tests on 21 metals, its reflectance near 633 nm missed the measured one by 4 percentage points in the median, but by 19 to 28 in copper, TiN and AuAl₂, and in an earlier test by 38 in VN."}, "notes": ["The spectrum is that of independent particles, without local fields or spin–orbit coupling. The free electrons' damping isn't calculated, but taken as 0.1 eV. The transitions between bands are smeared by 0.1 eV, and their lifetimes, which would smooth peaks and dips, are left out.", "A reflectance is a flat surface's at normal incidence, and the colour is that of its mirror reflection in daylight. They and ε are means over polarisations. The film is free-standing and has that mean ε, and the sunlight is AM1.5G. The sphere is far smaller than the wavelength, and a value for a range is a mean over photon energy.", "The lowest plasmon is taken as the first energy at which ε₁ rises through zero with an ε₂ under 2, or under 5 if that zero is sharp. The strongest peak of energy loss can lie far higher. Over 8 eV ε₁ often grazes zero, so the plasmon can be many eV wide, and another zero could have counted. Its energy hasn't been tested against measurement.", "The remaining notes are on the crystal's structure and ground state.", "r²SCAN puts the magnetic metals Cr, Fe and Co too low in energy beside many of their compounds, so one that has been made can seem unstable, most of all where that element is among its competing phases."], "values": {"unscreened_plasma_energy_of_free_electrons_eV": 2.16, "lowest_plasmon_eV": 12.09, "interband_onset_eV": null, "reflectance_percent": {"450 nm": 56, "550 nm": 59, "633 nm": 63, "650 nm": 64}, "permittivity_at_633_nm": {"ε1": -8.8, "ε2": 14}, "interband_ε2": {"0.5 eV": 115, "0.75 eV": 61, "1 eV": 37, "1.25 eV": 21, "1.5 eV": 19, "2 eV": 13, "3 eV": 8.7, "5 eV": 4.1}, "plasmonic_quality_−ε1/ε2_at_633_nm": 0.62, "colour_CIELAB": {"L*": 82, "a*": 0, "b*": 4, "C*": 4}, "sunlight_absorbed_by_an_opaque_piece_percent": 33, "daylight_through_a_10_nm_film_percent": 31, "absorption_of_a_small_sphere_in_water_um2_per_um3": {"400 to 700 nm": 23, "700 to 1350 nm": 5.4}, "mean_interband_ε2_from_800_to_2500_nm": 44}, "structure": {"origin_choice": 2, "cell": {"a": 14.173}, "sites": [["Y", "48f", 0.4312, 0.125, 0.125], ["Mg", "16c", 0, 0, 0], ["Mg", "32e", 0.2046, 0.2046, 0.2046], ["Co", "16d", 0.5, 0.5, 0.5]], "relaxed_in": "r²SCAN", "starting_structure": "a calculated one from the Alexandria database"}, "ground_state": {"method": "r²SCAN", "program": "dft", "energy_above_hull_meV_per_atom": 43, "magnetic_order": "none"}, "notes_on_the_results": {"notes": ["With the transitions between bands, the lowest plasmon lies at 12.09 eV, where the mean ε₁ rises through zero and ε₂, with the free electrons' part, is 0.29.", "The mean ε₂ of the transitions between bands is already over 1 at 0.3 eV, the lowest energy that is looked at, so no onset is given. A clear window, in which it stays under 1 just above the plasmon, is looked for only where the plasmon lies under 5 eV.", "The absorption of a small sphere of it in water has no strong, clear peak between 0.5 and 5 eV, but rises to 129 μm² per μm³ by 5 eV. The sphere's plasmon needs ε₁ near −3.5 and a small ε₂."]}, "run_times": {"this_property": ["r²SCAN single point with independent-particle optics (28 atoms, 5×5×5 k-mesh, 436 bands, k·p interpolation between the k-points): 53 s on 16 vCPUs (Intel Xeon)."]}}